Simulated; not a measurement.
{"formula": "Na3Y2PuTe6", "space_group": "C2/m", "property": "refractive index and optical absorption", "method": {"name": "r²SCAN+rVV10 by independent particles, moved to HSE06's gap, without excitons, local fields, phonons or spin–orbit coupling", "program": "dft", "known_error": "We have no test on magnets, and in our tests on 54 other crystals with direct gaps over 1.2 eV, it missed the refractive index measured below the gap by 3% on average."}, "notes": ["Spin–orbit coupling, which is left out, splits a partly filled f shell, and may change the gap and this spectrum markedly.", "The onsets share the error of HSE06's gap. We have no test on such magnets, and in our tests on four magnetic dioxides of actinides HSE06 missed the measured gap by 0.3 eV on average.", "The remaining notes are on the crystal's structure and ground state.", "A partly filled 5f shell has several states in r²SCAN, and a calculation can end in one that is up to 0.1 eV per atom above the lowest, with another gap and another ranking of the magnetic orders.", "With moments on an open 5f shell, the gap in r²SCAN+rVV10 was typically one to two thirds of HSE06's in our tests, both without spin–orbit coupling, which may narrow them.", "r²SCAN+rVV10 can choose the wrong magnetic order, or give one to a crystal that really has none."], "caution": "Some of these results are doubtful; see the notes after them.", "values": {"refractive_index_at_long_wavelengths": 2.51, "electronic_permittivity": 6.28, "refractive_index_at_589_nm": 2.77, "refractive_index_at_589_nm_by_polarisation": {"nearly perpendicular to the ab plane": 2.56, "at 33° from b": 2.84, "at 33° from a": 2.88}, "birefringence_at_long_wavelengths": 0.177, "birefringence_at_589_nm": 0.32, "abbe_number": null, "onset_of_direct_absorption_at_1_per_μm_eV": 2.2, "onset_above_band_gap_eV": 0.38, "onset_of_direct_absorption_at_10_per_μm_eV": 3.07, "direct_absorption_at_589_nm_per_μm": 0.5, "efficiency_of_an_ideal_solar_cell_0.5_μm_thick_by_direct_absorption_percent": 14.9}, "structure": {"cell": {"a": 7.666, "b": 13.359, "c": 7.834, "beta": 109.24}, "sites": [["Na", "2a", 0, 0, 0], ["Na", "4g", 0, 0.3354, 0], ["Y", "4h", 0, 0.1668, 0.5], ["Pu", "2d", 0, 0.5, 0.5], ["Te", "4i", 0.2408, 0, 0.7368], ["Te", "8j", 0.2481, 0.3305, 0.737]], "relaxed_in": "r²SCAN+rVV10", "starting_structure": "a calculated one from the Alexandria database"}, "ground_state": {"method": "r²SCAN+rVV10", "program": "dft", "energy_above_hull_meV_per_atom": 0, "magnetic_order": "antiferromagnetic"}, "notes_on_the_results": {"notes": ["Every transition is moved up by 1.04 eV, which makes the least direct gap 1.98 eV, as in HSE06. The band gap in HSE06 is 1.82 eV, and without phonons nothing is absorbed between the two.", "The transition across r²SCAN+rVV10's least direct gap is forbidden or nearly so: its Kane energy 2|p|²/m is under 0.01 eV. The first transition at that point whose mean Kane energy is 1 eV or more lies 1.45 eV higher.", "Some polarisation reaches 1 per μm at 2.18 eV, and at 2.56 eV all of them do, a spread of 0.38 eV. The first polarisation lies at 37° from b and the last nearly perpendicular to the ab plane, 88° apart. In between, the strongest absorption falls back to 1.6 per μm, at 2.38 eV.", "Up to 9 eV, the mean ε₂, smoothed by 0.1 eV, has peaks of 8.7 at 4.0 eV and 9.6 at 6.4 eV.", "Light of 589 nm lies above the direct gap, so the index there is the real part of a complex one, which we haven't tested and which can change fast with the wavelength. The mean index rises by 0.2517 from 656 to 486 nm, for an Abbe number of 7.0, which doesn't count, since the crystal absorbs at or near those wavelengths.", "Sunlight (AM1.5G) offers 19.2 mA/cm² above the band gap of 1.82 eV, of which a film 500 nm thick on a mirror, with no reflection at its front, absorbs 10.7 by direct transitions. With only the radiative loss of a perfect absorber with that gap, a film's efficiency would be 14.9%. That is as uncertain as the absorption near the edge.", "The shift exceeds the gap that it corrects, so the strength of the absorption near the edge is uncertain. Where that absorption is strong, the index is uncertain too, even at long wavelengths. In a magnet one shift for all transitions is crude, and those within an ion's own shell, which colour many such crystals, are missing. With Pu, spin–orbit coupling could lower the edge by anything from almost nothing to about 1.2 eV, and no value from this spectrum is corrected for that. If p, d or f levels of Pu and Te form a band edge, spin–orbit coupling mixes them, which can brighten a weak or forbidden transition, though not one that parity forbids, and can shrink the spread between polarisations. r²SCAN+rVV10 misplaces the f levels of Pu, so the transitions from or to them are unreliable.", "The remaining notes are on the crystal's structure and ground state.", "The ground state's moments on plutonium are the spins alone, without the orbital moments that spin–orbit coupling brings. The real moments on plutonium, and their order, may be quite different, or they may vanish."]}, "run_times": {"this_property": ["HSE06 single point with band energies, 2 runs (24 atoms, 12 k-points, bands at 8 k-points, spin-polarised): 57 min to 2.7 h each on 32 vCPUs (Intel Xeon).", "PBEsol+U single point, 2 runs (24 atoms, 4 k-points, spin-polarised): 51 s to 13 min each on 4 vCPUs (Intel Xeon).", "PBEsol+U search for the lowest filling of the orbitals (24 atoms, 4 k-points, spin-polarised, light settings): 11 min on 4 vCPUs (Intel Xeon).", "r²SCAN+rVV10 single point with independent-particle optics, with its SCF unconverged, 2 runs (24 atoms, 90 k-points, spin-polarised): 11 min (1 k-point for the optics, 83 empty bands) and 18 min (175 empty bands) on 16 vCPUs (Intel Xeon).", "r²SCAN+rVV10 single point with independent-particle optics, 2 runs (24 atoms, 90 k-points, spin-polarised): 20 min (1 k-point for the optics, 83 empty bands) and 80 min (175 empty bands, k·p interpolation between the k-points) on 32 vCPUs (Intel Xeon).", "Together these used 179 vCPU-hours."]}}